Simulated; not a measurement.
{"series": "Guests as interstitials at the metastable form of the coincidence interface of IrAl(110) with O-terminated α-quartz SiO2(0001)", "what_changes": "the guest", "about": "These values are gathered from the members' own records, and the series may have further members that aren't given here. A pair of members is compared in the methods that have both. The methods disagree on it if two put it in opposite orders, each by more than any stated margin, and it's otherwise too close to tell if one is within that margin. Signs are counted likewise. A percentage is null where the mean size is within the margin. Agreement between methods doesn't show that they're right.", "quantities": [{"quantity": "segregation energy, in eV: the guest's lowest form at the interface less its lowest in the bulk, so negative where it's bound", "methods_and_checks": [{"for": ["H as an interstitial"], "about": "r²SCAN relaxations, from a learned potential's search, with the other methods as single points on those structures, scaled to their own lattices. They're at 0 K, with one guest in a small periodic cell. A guest is kept to its named sort of site, in the bulk too, though it may prefer another. In our tests on 6 cases at interfaces, twice the area moved the lowest segregation energy by 0.04 eV on average (8% of the mean size, and at most 0.11 eV), and the change in the work of separation by 0.07 eV on average (8% of the mean size, and at most 0.18 eV). Harder searches on other potentials found a form over 0.05 eV lower, in the bulk or at the interface, in none of 20 random cases, and on the faces in 4 of 20. None of those tests had a compound wire or SiO2. An added guest in a conducting compound has many forms. Too few measurements could be compared to pass or fail our segregation energies at interfaces. Against the only one, a loosely measured enthalpy at Al's interface with Al₂O₃, r²SCAN bound the guest too weakly, by 57% of the measured size."}, {"for": ["B as an interstitial", "C as an interstitial", "N as an interstitial", "O as an interstitial", "F as an interstitial"], "about": "r²SCAN relaxations, from a learned potential's search, with the other methods as single points on those structures, scaled to their own lattices. They're at 0 K, with one guest in a small periodic cell. A guest is kept to its named sort of site, in the bulk too, though it may prefer another. In our tests on 6 cases at interfaces, twice the area moved the lowest segregation energy by 0.04 eV on average (8% of the mean size, and at most 0.11 eV), and the change in the work of separation by 0.07 eV on average (8% of the mean size, and at most 0.18 eV). Harder searches on other potentials found a form over 0.05 eV lower, in the bulk or at the interface, in none of 20 random cases, and on the faces in 4 of 20. None of those tests had a compound wire or SiO2. An added guest in a conducting compound has many forms. The perfect crystal's energy, from which a segregation energy counts, is corrected to a cell of 432 sites, by r²SCAN's change there, in every method. Too few measurements could be compared to pass or fail our segregation energies at interfaces. Against the only one, a loosely measured enthalpy at Al's interface with Al₂O₃, r²SCAN bound the guest too weakly, by 57% of the measured size."}], "members": [{"member": "H as an interstitial", "note": "The clean interface is only metastable. In r²SCAN, at the interface, the cell without the guest is magnetic, which may be an artefact.", "r²SCAN": -2.69, "PBEsol": -2.46, "RPBE": -2.35}, {"member": "B as an interstitial", "note": "The clean interface is only metastable. In r²SCAN, at the interface, the cell without the guest is magnetic, which may be an artefact.", "r²SCAN": -6.17, "PBEsol": -5.77, "RPBE": -5.35}, {"member": "C as an interstitial", "note": "The clean interface is only metastable. In r²SCAN, at the interface, the cell without the guest is magnetic, which may be an artefact.", "r²SCAN": -4.93, "PBEsol": -4.58, "RPBE": -4.33}, {"member": "N as an interstitial", "note": "The clean interface is only metastable. In r²SCAN, at the interface, the cell without the guest is magnetic, which may be an artefact.", "r²SCAN": -3.51, "PBEsol": -3.35, "RPBE": -3.13}, {"member": "O as an interstitial", "note": "The clean interface is only metastable. In r²SCAN, at the interface, the cell without the guest is magnetic, which may be an artefact.", "r²SCAN": -3.78, "PBEsol": -3.47, "RPBE": -3.29}, {"member": "F as an interstitial", "note": "The clean interface is only metastable. In r²SCAN, at the interface, the cell without the guest is magnetic, which may be an artefact.", "r²SCAN": -5.74, "PBEsol": -5.39, "RPBE": -5.28}], "agreement": {"margin": 0.05, "all methods": {"on_each_member's_sign": {"agree": 6, "disagree": 0}, "on_each_pair's_order": {"agree": 15, "disagree": 0}}, "PBEsol against r²SCAN": {"on_each_member's_sign": {"agree": 6, "disagree": 0}, "on_each_pair's_order": {"agree": 15, "disagree": 0}, "mean_difference": 0.3, "mean_absolute_difference_as_percent_of_the_mean_size": 6.7, "mean_absolute_difference_in_changes_between_members_as_percent_of_their_mean_size": 6.3}, "RPBE against r²SCAN": {"on_each_member's_sign": {"agree": 6, "disagree": 0}, "on_each_pair's_order": {"agree": 15, "disagree": 0}, "mean_difference": 0.515, "mean_absolute_difference_as_percent_of_the_mean_size": 11.5, "mean_absolute_difference_in_changes_between_members_as_percent_of_their_mean_size": 12.2}}}, {"quantity": "change in the ideal work of separation, in eV for each guest, when the interface is parted into two free faces, with the guest on the face of the wire", "methods_and_checks": ["r²SCAN relaxations, from a learned potential's search, with the other methods as single points on those structures, scaled to their own lattices. They're at 0 K, with one guest in a small periodic cell. A guest is kept to its named sort of site, in the bulk too, though it may prefer another. In our tests on 6 cases at interfaces, twice the area moved the lowest segregation energy by 0.04 eV on average (8% of the mean size, and at most 0.11 eV), and the change in the work of separation by 0.07 eV on average (8% of the mean size, and at most 0.18 eV). Harder searches on other potentials found a form over 0.05 eV lower, in the bulk or at the interface, in none of 20 random cases, and on the faces in 4 of 20. None of those tests had a compound wire or SiO2. An added guest in a conducting compound has many forms. This sort missed its lab check, of the sign of a guest's effect on adhesion. With the guest in the lowest form that counted on either face, r²SCAN (in some cases r²SCAN+rVV10) had the right sign in 12 of 13 cases where it lowers a measured adhesion, and in 6 of 11 where it raises one (3 of 11 before we found values on oxides' faces unsound, and stopped counting them). With the guest kept on the wire's face those were 9 of 13 and 9 of 11. Most of the measurements are loose, and a bare face can be far more reactive than a real one."], "members": [{"member": "H as an interstitial", "note": "The clean interface is only metastable. In r²SCAN, at the interface, the cell without the guest is magnetic, which may be an artefact. Relaxed again without the guest, the host of the form on the IrAl ends in another form, 1.84 eV below the clean parted cell in r²SCAN. The guest's energies there count from that host. If it takes that form only once the guest has gone, they're too high by as much. In r²SCAN, on the faces, the cell without the guest is magnetic, which may be an artefact. The clean IrAl parts more easily within itself, so this isn't where the joint would break, and its own atoms may also gain by staying on the other face. So its faces are metastable, and the value of a guest that disturbs them is unsure by up to about 3.0 eV. The bare oxygen-rich face is far more reactive than a real one, and the lowest way of pairing its oxygens wasn't searched for.", "r²SCAN": -0.14, "PBEsol": -0.09, "RPBE": -0.14}, {"member": "B as an interstitial", "note": "The clean interface is only metastable. In r²SCAN, at the interface, the cell without the guest is magnetic, which may be an artefact. In r²SCAN, on the faces, the cell without the guest is magnetic, which may be an artefact. The clean IrAl parts more easily within itself, so this isn't where the joint would break, and its own atoms may also gain by staying on the other face. So its faces are metastable, and the value of a guest that disturbs them is unsure by up to about 3.0 eV. The bare oxygen-rich face is far more reactive than a real one, and the lowest way of pairing its oxygens wasn't searched for.", "r²SCAN": 0.8, "PBEsol": 0.72, "RPBE": 0.59}, {"member": "C as an interstitial", "note": "The clean interface is only metastable. In r²SCAN, at the interface, the cell without the guest is magnetic, which may be an artefact. In r²SCAN, on the faces, the cell without the guest is magnetic, which may be an artefact. The clean IrAl parts more easily within itself, so this isn't where the joint would break, and its own atoms may also gain by staying on the other face. So its faces are metastable, and the value of a guest that disturbs them is unsure by up to about 3.0 eV. The bare oxygen-rich face is far more reactive than a real one, and the lowest way of pairing its oxygens wasn't searched for.", "r²SCAN": 0.05, "PBEsol": 0.03, "RPBE": -0.09}, {"member": "N as an interstitial", "note": "The clean interface is only metastable. In r²SCAN, at the interface, the cell without the guest is magnetic, which may be an artefact. In r²SCAN, on the faces, the cell without the guest is magnetic, which may be an artefact. The clean IrAl parts more easily within itself, so this isn't where the joint would break, and its own atoms may also gain by staying on the other face. So its faces are metastable, and the value of a guest that disturbs them is unsure by up to about 3.0 eV. The bare oxygen-rich face is far more reactive than a real one, and the lowest way of pairing its oxygens wasn't searched for.", "r²SCAN": -0.63, "PBEsol": -0.35, "RPBE": -0.6}, {"member": "O as an interstitial", "note": "The clean interface is only metastable. In r²SCAN, at the interface, the cell without the guest is magnetic, which may be an artefact. In r²SCAN, on the faces, the cell without the guest is magnetic, which may be an artefact. The clean IrAl parts more easily within itself, so this isn't where the joint would break, and its own atoms may also gain by staying on the other face. So its faces are metastable, and the value of a guest that disturbs them is unsure by up to about 3.0 eV. The bare oxygen-rich face is far more reactive than a real one, and the lowest way of pairing its oxygens wasn't searched for.", "r²SCAN": -2.33, "PBEsol": -2.13, "RPBE": -2.42}, {"member": "F as an interstitial", "note": "The clean interface is only metastable. In r²SCAN, at the interface, the cell without the guest is magnetic, which may be an artefact. In r²SCAN, on the faces, the cell without the guest is magnetic, which may be an artefact. The clean IrAl parts more easily within itself, so this isn't where the joint would break, and its own atoms may also gain by staying on the other face. So its faces are metastable, and the value of a guest that disturbs them is unsure by up to about 3.0 eV. The bare oxygen-rich face is far more reactive than a real one, and the lowest way of pairing its oxygens wasn't searched for.", "r²SCAN": -1.52, "PBEsol": -1.62, "RPBE": -1.72}], "agreement": {"margin": 0.05, "all methods": {"on_each_member's_sign": {"agree": 5, "disagree": 0, "too_close_to_tell": 1}, "on_each_pair's_order": {"agree": 14, "disagree": 0, "too_close_to_tell": 1}}, "PBEsol against r²SCAN": {"on_each_member's_sign": {"agree": 5, "disagree": 0, "too_close_to_tell": 1}, "on_each_pair's_order": {"agree": 15, "disagree": 0}, "mean_difference": 0.055, "mean_absolute_difference_as_percent_of_the_mean_size": 13.3, "mean_absolute_difference_in_changes_between_members_as_percent_of_their_mean_size": 13.5}, "RPBE against r²SCAN": {"on_each_member's_sign": {"agree": 5, "disagree": 0, "too_close_to_tell": 1}, "on_each_pair's_order": {"agree": 14, "disagree": 0, "too_close_to_tell": 1}, "mean_difference": -0.102, "mean_absolute_difference_as_percent_of_the_mean_size": 12.2, "mean_absolute_difference_in_changes_between_members_as_percent_of_their_mean_size": 8.9}}}]}